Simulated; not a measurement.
{"formula": "Na3CoCl6", "space_group": "P-1", "property": "altermagnetism and spin splitting", "method": {"name": "r²SCAN+U (U = 2.3 eV on Co)", "program": "dft", "known_error": "Its classing of a given order agreed with a second analysis for all 137 antiferromagnets in our tests, so it is as sure as the calculated order and structure."}, "notes": ["These values belong to the calculated collinear order, which may well not be the real one, and another order would have others.", "The remaining notes are on the crystal's structure and ground state.", "The crystal's structure is within 0.1 Å of space group R-3.", "In our tests on five chlorides and bromides, the gap in r²SCAN with a U was up to 1.5 eV too narrow.", "r²SCAN+U can choose the wrong magnetic order, or give one to a crystal that really has none.", "With a U, an order of the d orbitals can distort a crystal far more than it really does."], "structure": {"cell": {"a": 7.817, "b": 7.824, "c": 7.899, "alpha": 90.63, "beta": 91.14, "gamma": 90.96}, "sites": [["Na", "2i", 0.0743, 0.5833, 0.7468], ["Na", "2i", 0.2499, 0.9305, 0.419], ["Na", "2i", 0.4205, 0.2563, 0.9287], ["Co", "1a", 0, 0, 0], ["Co", "1h", 0.5, 0.5, 0.5], ["Cl", "2i", 0.0517, 0.9309, 0.7089], ["Cl", "2i", 0.0699, 0.2916, 0.9533], ["Cl", "2i", 0.2136, 0.5659, 0.4191], ["Cl", "2i", 0.2913, 0.9546, 0.0727], ["Cl", "2i", 0.4207, 0.2148, 0.5681], ["Cl", "2i", 0.4351, 0.5832, 0.7861]], "relaxed_in": "r²SCAN+U (U = 2.3 eV on Co)", "starting_structure": "a calculated one from the Alexandria database"}, "values": {"is_altermagnet": false, "largest_spin_moment_within_a_sphere_μB": 2.99}, "ground_state": {"method": "r²SCAN+U", "program": "dft", "energy_above_hull_meV_per_atom": 69, "magnetic_order": "antiferromagnetic"}, "notes_on_the_results": {"notes": ["In the calculated order, spins are parallel out to 6.69 Å, and opposed in all of the Co1–Co2 pairs at 6.81 Å and in none at 6.83 Å. An element's sites are numbered as they come in the structure. The real crystal's pattern can be another.", "It isn't an altermagnet, since a translation takes one spin's atoms to the other's, which makes the two spins' bands the same at every k-point. None of the orders that were searched is one.", "The remaining notes are on the crystal's structure and ground state.", "The crystal's relaxation began in space group R-3 with 20 atoms in the primitive cell, and didn't keep that symmetry."]}}